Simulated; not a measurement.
{"formula": "U3Si2C2", "space_group": "I4/mmm", "property": "magnetic ordering temperature, exchange couplings and magnons", "method": {"name": "r²SCAN linear response, with a classical Monte Carlo", "program": "The DFT code and UppASD 6.0.2"}, "notes": ["These values belong to the calculated collinear order, which may well not be the real one, and another order would have others.", "The spins are turned slightly, with all the electrons free to relax, and the energy is mapped on E = −Σ J e·e over pairs of unit vectors, so a positive J favours parallel spins.", "The response is on a k-mesh of 450 points, with 152 empty bands and a smearing of 0.1 eV.", "The Curie–Weiss temperature is much rougher than an ordering temperature, and can have the wrong sign where couplings compete.", "An element's sites are numbered as they come in the structure.", "The remaining notes are on the crystal's structure and ground state.", "A partly filled 5f shell has several states in r²SCAN, and a calculation can end in one that is up to 0.1 eV per atom above the lowest, with another gap and another ranking of the magnetic orders. In our tests, r²SCAN's volumes for metals with moments on uranium ran from 4% too small to 7% too large. In our tests against measurement, r²SCAN bound uranium's carbides too weakly, by 0.05 to 0.3 eV per atom, and most where they have least carbon.", "DFT can miss strong correlation in the 5f bands of uranium, so the real states at the Fermi level may be quite different.", "r²SCAN can give a metal moments that are too large, or that the real one lacks, and can choose the wrong order."], "caution": "Some of these results are doubtful; see the notes after them.", "structure": {"cell": {"a": 3.637, "c": 18.007}, "sites": [["U", "2a", 0, 0, 0], ["U", "4e", 0, 0, 0.1793], ["Si", "4e", 0, 0, 0.41], ["C", "4e", 0, 0, 0.3049]], "relaxed_in": "r²SCAN", "starting_structure": "a calculated one from the Materials Project"}, "values": {"curie_temperature_K": null}, "ground_state": {"method": "r²SCAN", "program": "dft", "energy_above_hull_meV_per_atom": 0, "magnetic_order": "ferrimagnetic"}, "notes_on_the_results": {"notes": ["Because of the f moments of U, none of the figures below is given as a value.", "In this calculation it is a metal. Its spins are U1 2.44 and U2 1.96 μB, with what they induce around them. Spin–orbit coupling is left out, and the functional describes the f moments of U badly, so what follows may be far from the truth.", "The chief couplings in meV, each with the first atom's number of such neighbours and how their spins lie: U1–U2 +3.4 (2 at 3.23 Å, opposed), −1.6 (8 at 4.86 Å, opposed), −4.0 (8 at 6.07 Å, opposed); U2–U2 +10.0 (4 at 3.62 Å, parallel), +42.6 (2 at 3.64 Å, parallel), +1.2 (2 at 3.64 Å, parallel), −4.2 (4 at 5.14 Å, parallel); U1–U1 +33.8 (4 at 3.64 Å, parallel). They are chosen by strength, number and nearness, and the strongest left out is U2–U2 −21.5 (1 at 6.46 Å, parallel).", "All of one atom's couplings add up to: U1 +160, U2 +123 meV. In such a sum each counts as positive where it favours this order. The model fades them out between 7 and 14 Å, and each sum is of the faded ones, though the chief couplings are given whole. Pairs that the crystal's symmetry relates have different couplings in this order, which no Heisenberg model on a rigid lattice would give. One cause may be that the order strains the cell, so that the pairs' lengths differ from those listed by up to 0.07 Å. The couplings are therefore averaged, and then add up to: U1 +160, U2 +123 meV. In the model, parallel spins lie 37 meV per spin above this order, with the structure held.", "This order isn't quite stable in the model, but cooling it in UppASD finds nothing that is lower by a thousandth of its energy. That is for the averaged couplings. With those that were calculated, a small turn lowers this order's energy markedly, so a canted state or another order may lie lower.", "In a classical Monte Carlo (UppASD) it orders at 369 K, against 538 K in mean field. In one direction its order has next to no stiffness, since its layers or chains are hardly coupled or since couplings cancel, and a lone layer or chain of such spins never quite orders. So the Monte Carlo's figure is only an estimate: the temperature at which the order spreads across the finite sample that was simulated, or across one of its layers. Whether and where the real crystal orders would depend on its anisotropy and on quantum fluctuations, which are left out. Couplings that oppose this order cancel 31% of those that favour it. The Monte Carlo's figure is sensitive to errors in that share. The Curie–Weiss temperature is +231 K. In a ferrimagnet the Curie–Weiss temperature describes only the susceptibility far above the transition, and says little about the transition itself.", "Since this order isn't stable in the model, it has no magnons.", "Since the couplings that were calculated leave this order far from stable, neither its ordering temperatures nor its magnons count as values.", "The remaining notes are on the crystal's structure and ground state.", "The ground state's moments on uranium are the spins alone, without the orbital moments that spin–orbit coupling brings. The real moments on uranium, and their order, may be quite different, and in many such metals they vanish.", "A distortion to a lower symmetry strains the crystal by up to 2.0%, which is averaged out in the structure that is given.", "Spin–orbit coupling takes the ground state's density of states at the Fermi level from 0.55 to 0.71 per eV per atom. So large a change may come from a sharp peak, and is then unreliable."]}, "run_times": {"this_property": ["r²SCAN single point (14 atoms, 80 k-points, spin-polarised, light settings): 61 s on 4 vCPUs (AMD EPYC).", "r²SCAN single point with exchange couplings (14 atoms, 450 k-points, spin-polarised): 58 min on 16 vCPUs (AMD EPYC).", "UppASD, classical Heisenberg Monte Carlo temperature scan with the model's ground state (6 spins and 892 couplings per cell, supercells of some thousands of spins): 71 s on 16 vCPUs (Intel Xeon).", "Together these used 16 vCPU-hours."]}}